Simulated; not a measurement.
{"formula": "Sr4BiNTe", "space_group": "Cmcm", "property": "band gap under pressure", "method": {"name": "r²SCAN+rVV10, from cells of slightly less and more volume with the shape and atoms relaxed, at 0 K", "program": "dft", "known_error": "In our tests of r²SCAN on nine mostly stiff crystals without moments, the gap's dE/d ln V was on average 1.0 eV from the measured one and its dE/dP 7 meV per GPa, though a soft crystal's error per GPa can be many times that."}, "notes": ["The slopes leave out spin–orbit coupling, which can change them.", "The remaining notes are on the crystal's structure and ground state.", "Without spin–orbit coupling, the gap in r²SCAN+rVV10 of a compound of Pb, Bi or Po can be far wider than the real one, as it is in PbTe and Bi₂Te₃.", "With spin–orbit coupling a gap in r²SCAN+rVV10 is usually too narrow, so it needn't be nearer the real one than the gap without."], "structure": {"cell": {"a": 7.21, "b": 16.919, "c": 7.213}, "sites": [["Sr", "4c", 0, 0.0905, 0.25], ["Sr", "4c", 0, 0.406, 0.25], ["Sr", "8d", 0.25, 0.25, 0], ["Bi", "4c", 0, 0.8917, 0.25], ["N", "4c", 0, 0.2529, 0.25], ["Te", "4c", 0, 0.609, 0.25]], "relaxed_in": "r²SCAN+rVV10", "starting_structure": "a calculated one from the Alexandria database"}, "values": {"gap_slope_with_pressure_meV_per_GPa": -66.1, "gap_slope_with_log_volume_eV": 2.77, "least_direct_gap_slope_with_log_volume_eV": 2.62, "hydrostatic_bulk_modulus_GPa": 41.8}, "ground_state": {"method": "r²SCAN+rVV10", "program": "dft", "energy_above_hull_meV_per_atom": 32, "band_gap_eV": 0.74, "band_gap_with_spin_orbit_eV": 0.53, "magnetic_order": "none"}, "notes_on_the_results": {"notes": ["With 2% less and more volume (steps of 0.02 in ln V), and the shape and atoms relaxed, the pressure changes by +0.87 and −0.80 GPa, which is a bulk modulus of 41.8 GPa. Each 1% of volume changes a by 0.33%, b by 0.34% and c by 0.33%.", "The r²SCAN+rVV10 gap changes by −56 meV when squeezed and by +54 meV when stretched, so dE/d ln V is 2.77 eV and dE/dP is −66.1 meV per GPa.", "The least direct gap changes by −53 meV when squeezed and by +52 meV when stretched, so its dE/d ln V is 2.62 eV and its dE/dP is −62.7 meV per GPa."]}, "run_times": {"this_property": ["r²SCAN+rVV10 relaxation in a fixed cell, 6 runs (14 atoms, 90 k-points): from 14 s (3 steps) to 26 s (4 steps) on 16 vCPUs (AMD EPYC), summing to 1.8 min.", "r²SCAN+rVV10 single point with band energies, 3 runs (14 atoms, 75 k-points, bands at 31 k-points): 7 to 9 s each on 16 vCPUs (AMD EPYC), summing to 25 s.", "Together these used 36 vCPU-minutes."]}}